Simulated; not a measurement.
{"formula": "Sr6Ge2ON", "space_group": "P2_1/c", "property": "Bader charges", "method": {"name": "r²SCAN+rVV10, with Bader's analysis of the density", "program": "our DFT code", "known_error": "In our tests on over 100 crystals, our DFT code's and VASP's mean charges of an element differed by 0.01 e in the median, and by about 0.3 e at most, in perchlorates, where our DFT code's match a calculation with all the electrons."}, "notes": ["A Bader charge is not an oxidation state: in a salt it's usually smaller, and in an alloy it also counts how the atoms share the space.", "Our own script averages the atoms' charges, and gives any maximum of the density on a bond between two like atoms of a non-metal or metalloid to those atoms.", "Electrons between the atoms, as in an electride, count as an atom's unless the density has a maximum there."], "structure": {"cell": {"a": 7.181, "b": 7.164, "c": 12.415, "beta": 125.34}, "sites": [["Sr", "4e", 0.209, 0.0017, 0.2516], ["Sr", "4e", 0.2624, 0.7379, 0.0216], ["Sr", "4e", 0.2842, 0.2406, 0.0217], ["Ge", "4e", 0.2518, 0.0062, 0.75], ["O", "2a", 0, 0, 0], ["N", "2d", 0.5, 0, 0.5]], "relaxed_in": "r²SCAN+rVV10", "starting_structure": "a calculated one from the Alexandria database"}, "values": {"mean_charges_e": {"Sr": 1.34, "Ge": -2.22, "O": -1.56, "N": -2.02}, "mean_basin_volumes_Å3": {"Sr": 20.4, "Ge": 50.9, "O": 16.8, "N": 19.4}}, "ground_state": {"method": "r²SCAN+rVV10", "program": "our DFT code", "energy_above_hull_meV_per_atom": 4, "magnetic_order": "none"}, "run_times": {"this_property": ["Our DFT code, r²SCAN+rVV10 single point with Bader charges (20 atoms, 200 k-points): 24 s on 16 vCPUs (AMD EPYC)."]}}